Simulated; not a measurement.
{"series": "Decomposition of Hf(L)4 in the gas", "what_changes": "the ligand L", "about": "These values are gathered from the members' own records, and the series may have further members that aren't given here. A pair of members is compared in the methods that have both. The methods disagree on it if two put it in opposite orders, each by more than any stated margin, and it's otherwise too close to tell if one is within that margin. Signs are counted likewise. A percentage is null where the mean size is within the margin. Agreement between methods doesn't show that they're right.", "quantities": [{"quantity": "log10 of the forward rate per second of the first step of decomposition, or of a ceiling on it, at 300 °C", "methods_and_checks": ["Single points in Gaussian bases in the DFT code, on PBE0-D3(BJ) structures, for the single steps that a search with the learned potential OrbMol-v2 found likeliest. Saddles have transition-state theory's rates, and bonds that break without one a ceiling, from rejoining at every collision. The rates are for 10 Pa of the vapour in 100 Pa of N2, and are forward ones alone, so less is lost where the products rejoin. Surfaces, chains and routes of several steps aren't counted, and can be far faster. Against 5 measured rates of silanes' and aluminium alkyls' eliminations at high pressure, the rates were off by a mean factor of 18.1 in ωB97M-V, 19.8 in PBE0-D3(BJ) and 86.0 in r²SCAN-D4. As free-energy barriers, in ωB97M-V, 8 differences between them of over 0.2 eV (0.68 on average) were 29% off, and 100% had the right sign. So ωB97M-V missed our pass mark (tenfold, with differences under 50% off and 85% right in sign). No transition metal's rate was checked, nor the slowing at low pressure."], "members": [{"member": "Hf(N(CH3)2)4", "note": "In ωB97M-V at 300 °C the fastest is Hf(N(CH3)2)4 → HfH(N(CH3)2)3 + CH3NCH2, which has the rate of its saddle. It's for single molecules, with no oligomer counted.", "ωB97M-V": -2.9, "PBE0-D3(BJ)": -3.7, "r²SCAN-D4": -3.3, "ωB97M(2)": -3.2}, {"member": "HfBr4", "note": "In ωB97M-V at 300 °C the fastest is HfBr4 → HfBr3 + Br, which has only a ceiling. Each channel is weighted by the share of the formula units that are in its reactant.", "ωB97M-V": -21.4, "PBE0-D3(BJ)": -22.1, "r²SCAN-D4": -22.6, "ωB97M(2)": -22.7, "CCSD(T)": -22.6}, {"member": "HfCl4", "note": "In ωB97M-V at 300 °C the fastest is HfCl4 → HfCl3 + Cl, which has only a ceiling. Each channel is weighted by the share of the formula units that are in its reactant.", "ωB97M-V": -28.7, "PBE0-D3(BJ)": -28.4, "r²SCAN-D4": -28.9, "ωB97M(2)": -28.6, "CCSD(T)": -28.5}, {"member": "HfF4", "note": "In ωB97M-V at 300 °C the fastest is HfF4 → HfF3 + F, which has only a ceiling. Each channel is weighted by the share of the formula units that are in its reactant. Its own record has doubts.", "ωB97M-V": -43.1, "PBE0-D3(BJ)": -41.6, "r²SCAN-D4": -42.9, "ωB97M(2)": -42.7, "CCSD(T)": -43.9}, {"member": "HfI4", "note": "In ωB97M-V at 300 °C the fastest is HfI4 → HfI3 + I, which has only a ceiling. Each channel is weighted by the share of the formula units that are in its reactant.", "ωB97M-V": -14.1, "PBE0-D3(BJ)": -15.4, "r²SCAN-D4": -15.2, "ωB97M(2)": -16.1, "CCSD(T)": -15.9}], "agreement": {"margin": 0.5, "all methods": {"on_each_member's_sign": {"agree": 5, "disagree": 0}, "on_each_pair's_order": {"agree": 10, "disagree": 0}}, "PBE0-D3(BJ) against ωB97M-V": {"on_each_member's_sign": {"agree": 5, "disagree": 0}, "on_each_pair's_order": {"agree": 10, "disagree": 0}, "mean_difference": -0.2, "mean_absolute_difference_as_percent_of_the_mean_size": 4.2, "mean_absolute_difference_in_changes_between_members_as_percent_of_their_mean_size": 7.1}, "r²SCAN-D4 against ωB97M-V": {"on_each_member's_sign": {"agree": 5, "disagree": 0}, "on_each_pair's_order": {"agree": 10, "disagree": 0}, "mean_difference": -0.54, "mean_absolute_difference_as_percent_of_the_mean_size": 2.8, "mean_absolute_difference_in_changes_between_members_as_percent_of_their_mean_size": 3.9}, "ωB97M(2) against ωB97M-V": {"on_each_member's_sign": {"agree": 5, "disagree": 0}, "on_each_pair's_order": {"agree": 10, "disagree": 0}, "mean_difference": -0.62, "mean_absolute_difference_as_percent_of_the_mean_size": 3.7, "mean_absolute_difference_in_changes_between_members_as_percent_of_their_mean_size": 6.5}, "CCSD(T) against ωB97M-V": {"on_each_member's_sign": {"agree": 4, "disagree": 0}, "on_each_pair's_order": {"agree": 6, "disagree": 0}, "mean_difference": -0.9, "mean_absolute_difference_as_percent_of_the_mean_size": 3.7, "mean_absolute_difference_in_changes_between_members_as_percent_of_their_mean_size": 6.8}}}]}